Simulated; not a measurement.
{"formula": "LaTeS", "space_group": "P4/nmm", "property": "orbital make-up of the electronic states", "method": {"name": "r²SCAN+rVV10, with Löwdin's projections of the states", "program": "our DFT code", "known_error": "In our tests on 61 crystals, our DFT code and VASP agreed within 0.05 eV on a centre and 1 point on a share nine times in ten, but another choice of orbitals often changes a share by 10 to 60% of itself, and typically moves a centre by 0.1 eV, or by 0.3 for an early metal's d and 0.7 for a metal's p."}, "notes": ["Our DFT code projects the states on free atoms' orbitals, made orthogonal by Löwdin's method, and our own script averages over energy, so counts and shares are approximate.", "A shell's centre is the mean energy of the middle 80% of its filled states, over all its element's atoms, and its marks are the means around their 10% and 90% points. Its count includes its share of the bonds, so a formally empty shell has one too.", "Energies are from the Fermi level, and states are counted down to −12 eV, or −17 for La 5d, Te 5s, Te 5p and S 3p. A shell may have gaps between its marks, so its centre is a mean and needn't be a level. Weight in a distant band can pull a mark far out, and the centre too.", "Densities of states are of both spins, and are converged to about 5%, except beside narrow peaks and in dips. Those at the Fermi level are averaged over about 0.1 eV, so beside a steep edge they take in its tail.", "The rest of the states lies in shells that aren't named, such as most elements' outer s, or in no orbital, as between the atoms. Most metals' empty p shells aren't projected on, so their neighbours' counts and shares take in part of that weight.", "The d shell of La is wide enough to take in part of the neighbours' states, so its weight in the filled states and at the Fermi level can be too high.", "The f shell of La is empty in the free atom, so its count is mixed in from other states, and its weight in the filled states and at the Fermi level depends much on the projection.", "These states are calculated without spin–orbit coupling, which would split Te 5p."], "structure": {"origin_choice": 2, "cell": {"a": 4.333, "c": 8.63}, "sites": [["La", "2c", 0.25, 0.25, 0.3023], ["Te", "2a", 0.75, 0.25, 0], ["S", "2c", 0.25, 0.25, 0.6334]], "relaxed_in": "r²SCAN+rVV10", "starting_structure": "a calculated one from the Alexandria database"}, "values": {"filled_shells": {"La 5d": {"electrons_per_atom": 1.8, "centre_eV": null, "lower_mark_eV": null, "upper_mark_eV": -2.2}, "La 4f": {"electrons_per_atom": 0.2, "centre_eV": -2.7, "lower_mark_eV": -4.3, "upper_mark_eV": -0.5}, "Te 5s": {"electrons_per_atom": 1.8, "centre_eV": -12.13, "lower_mark_eV": -13.9, "upper_mark_eV": -7.0}, "Te 5p": {"electrons_per_atom": 4.1, "centre_eV": -4.0, "lower_mark_eV": null, "upper_mark_eV": -1.5}, "S 3p": {"electrons_per_atom": 4.7, "centre_eV": -3.75, "lower_mark_eV": -4.8, "upper_mark_eV": -2.6}}, "states_at_the_fermi_level_per_eV_per_atom": 0.22, "mean_states_per_eV_per_atom_in_ranges_from_the_fermi_level": {"−1.5 to 0 eV": 0.14, "−0.3 to 0 eV": 0.18, "0 to 0.3 eV": 0.23, "0 to 1.5 eV": 1.53}, "shares_at_the_fermi_level_percent": {"Te 5p": 47, "La 5d": 30, "La 4f": 12, "Te 5s": 4, "S 3p": 3, "the rest": 4}, "states_at_the_fermi_level_per_eV_per_atom_of_its_element": {"La 5d": 0.2, "La 4f": 0.084, "Te 5s": 0.025, "Te 5p": 0.32, "S 3p": 0.02}}, "ground_state": {"method": "r²SCAN+rVV10", "program": "our DFT code", "energy_above_hull_meV_per_atom": 64, "magnetic_order": "none"}, "notes_on_the_results": {"notes": ["Part of La 5d lies far down, among the s bands, which pull its lower mark down to −12.1 eV, and can pull its centre too, which comes out at −4.62 eV, so neither is given as a value.", "Part of Te 5p lies far down, among the s bands, which pull its lower mark down to −7.0 eV, so that isn't given as a value.", "Within 1.5 eV of the Fermi level the density of states, per eV and atom and averaged over about 0.1 eV, is highest (7.77) at the upper end of that range. Within 1.5 eV of the Fermi level it is lowest (0.12) at −1.05 eV."]}, "run_times": {"this_property": ["Our DFT code, r²SCAN+rVV10 single point with density of states (6 atoms, 256 k-points, 1,800-point k-mesh for the density of states): 12 s on 16 vCPUs (AMD EPYC)."]}}